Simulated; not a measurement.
{"formula": "Fe5B2P", "space_group": "I4/mcm", "property": "vacancy", "of": {"defect": "P vacancy", "charge": 0}, "method": {"name": "r²SCAN supercell, relaxed in a fixed cell", "program": "dft", "known_error": "In 25 pure metals the vacancy's energy was 0.3 eV from the measured one on average and up to 1.1 eV off; no alloy or metallic compound was checked, and of magnetic compounds only two oxides, whose O vacancies were 0.3 and 0.9 eV too high."}, "notes": ["It is in a ferromagnetic supercell of 80 atoms that repeats every 10.1 Å.", "In the compound the chemical potential of P is at most its element's, and wherever it is lower, the vacancy costs less by as much.", "The remaining notes are on the crystal's structure and ground state.", "r²SCAN can give a metal moments that are too large, or that the real one lacks, and can choose the wrong order."], "structure": {"cell": {"a": 5.491, "c": 10.279}, "sites": [["Fe", "4c", 0, 0, 0], ["Fe", "16l", 0.1705, 0.6705, 0.1389], ["B", "8h", 0.3837, 0.8837, 0], ["P", "4a", 0, 0, 0.25]], "relaxed_in": "r²SCAN", "starting_structure": "a measured one from the Crystallography Open Database"}, "values": {"formation_energy_with_its_atom_put_in_its_element_eV": 2.11, "the_same_with_no_atom_moved_eV": 2.37, "element_as": "black P (space group Cmce; measured enthalpies usually start from red P or else from white P, which lies higher)", "change_of_net_moment_muB": 2.6}, "ground_state": {"method": "r²SCAN", "program": "dft", "energy_above_hull_meV_per_atom": 0, "magnetic_order": "ferromagnetic"}, "notes_on_the_results": {"notes": ["Relaxing moves the nearest atoms: 10 Fe by 0.06 Å inwards on average.", "A learned potential (PET-OMat) gave DFT its first guess, and found no other low minimum by pushing the atoms around this vacancy."]}, "run_times": {"this_property": ["The learned potential PET-OMat, relaxations of a supercell with a vacancy (79 atoms, 1 defect position): 32 s on 16 vCPUs (Intel Xeon).", "r²SCAN relaxation in a fixed cell, 2 runs (3×3×3 k-mesh, spin-polarised, 4 steps): 46 s (80 atoms) and 62 s (79 atoms) on 16 vCPUs (AMD EPYC).", "r²SCAN single point, 3 runs (spin-polarised): from 85 s (79 atoms, 3×3×3 k-mesh) to 7.6 min (79 atoms, 192 k-points) on 16 vCPUs, summing to 11 min.", "r²SCAN single point (16 atoms, 135 k-points, spin-polarised): 26 s on 4 vCPUs (Intel Xeon).", "Together these used 3.5 vCPU-hours.", "Its runs, timed or not, include those on the perfect crystal, but not any shared ones behind its element's energy."]}}